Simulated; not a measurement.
{"formula": "Ag3RuBr7", "space_group": "Cm", "property": "plasma frequency and Fermi velocity", "method": {"name": "r²SCAN+rVV10", "program": "The DFT code and BoltzTraP2 26.3.1", "known_error": "In our tests on 28 metals, its plasma frequencies missed the measured ones by 13% in the median and were mostly too high, most of all in the magnets Fe and FeSn, at 1.7 and 2.6 times the measured."}, "notes": ["BoltzTraP2 interpolated the bands from 553 irreducible k-points. The sums over the Fermi surface are at 300 K, without spin–orbit coupling. The plasma frequency is Drude's, unscreened. All electrons are taken to have one mean free path λ, which isn't calculated. Correlations that make electrons heavier are left out.", "These are the figures of the magnetic order that is given, and can change much with that order.", "The remaining notes are on the crystal's structure and ground state.", "Without a U, r²SCAN+rVV10 can turn an insulating oxide or halide with moments into a metal.", "r²SCAN+rVV10 can give a metal moments that are too large, or that the real one lacks, and can choose the wrong order."], "caution": "Some of these results are doubtful; see the notes after them.", "structure": {"cell": {"a": 8.777, "b": 10.257, "c": 6.637, "beta": 104.59}, "sites": [["Ag", "2a", 0, 0, 0], ["Ag", "4b", 0.0146, 0.2607, 0.6132], ["Ru", "2a", 0.4761, 0, 0.0852], ["Br", "2a", 0.27, 0, 0.285], ["Br", "2a", 0.6762, 0, 0.8721], ["Br", "2a", 0.9682, 0, 0.584], ["Br", "4b", 0.1292, 0.3256, 0.3006], ["Br", "4b", 0.3286, 0.1751, 0.8544]], "relaxed_in": "r²SCAN+rVV10", "starting_structure": "a calculated one from the Alexandria database"}, "values": {"plasma_frequency_eV": 0.26, "rms_fermi_velocity_1e5_m_per_s": 1.06, "resistivity_times_mean_free_path_1e-16_ohm_m2": 871, "lowest_plasma_frequency_eV": 0.16, "highest_plasma_frequency_eV": 0.31, "resistivity_times_mean_free_path_along_best_axis_1e-16_ohm_m2": 677, "resistivity_times_mean_free_path_along_worst_axis_1e-16_ohm_m2": null, "spin_polarisation_of_current_percent": -91}, "ground_state": {"method": "r²SCAN+rVV10", "program": "dft", "energy_above_hull_meV_per_atom": 59, "magnetic_order": "ferromagnetic", "kind_of_order_is_decided_in_this_method": false}, "notes_on_the_results": {"notes": ["The plasma frequency is 0.31 eV along b, 0.28 at 7° from the normal to the ab plane and 0.16 at 7° from a, with a root mean square of 0.26.", "The resistivity times λ is 677 × 10⁻¹⁶ Ω m² along b, 727 at 6° from the normal to the ab plane and 1700 at 6° from a, with a harmonic mean of 871. A product of over 999 isn't given as a value, since it is only rough, and the k-mesh's noise can make it far too low.", "The mean plasma frequency is 0.05 eV for the majority spin and 0.25 eV for the minority spin, which add in squares. In these sums the two spins have 0.00 and 0.05 states per eV and atom. With one relaxation time, the current's spin polarisation is 91%, in favour of the minority spin.", "A plasma frequency under 0.2 eV may be mostly the k-mesh's noise.", "In this method it has few carriers, whose number rests on a slight overlap of the bands, so these figures are only rough.", "The remaining notes are on the crystal's structure and ground state.", "The crystal's relaxation moved far from the starting structure.", "The magnetic order is undecided, since the lowest states are too close to rank with confidence.", "The ground state leaves out spin–orbit coupling, which is strong on Ru, and can change or remove the moments, and with them the order and any gap."]}, "run_times": {"this_property": ["r²SCAN+rVV10 single point with band energies, 6 runs (11 atoms, 384 k-points, spin-polarised): from 37 s (bands at 276 k-points) to 3.2 min (bands at 320 k-points) on 16 vCPUs, summing to 12 min.", "BoltzTraP2, band interpolation and Boltzmann transport, 3 runs (11 atoms, 7 bands): from 4 s (84 irreducible k-points) to 4 s (553 irreducible k-points) on 4 vCPUs (Intel Xeon), summing to 12 s.", "Together these used 3.2 vCPU-hours."]}}